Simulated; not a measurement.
{"formula": "LaHfTaN3", "space_group": "P2_1/m", "property": "optical response and colour of a metal", "method": {"name": "r²SCAN", "program": "dft", "known_error": "In our tests on 21 metals, its reflectance near 633 nm missed the measured one by 4 percentage points in the median, but by 19 to 28 in copper, TiN and AuAl₂, and in an earlier test by 38 in VN."}, "notes": ["The spectrum is that of independent particles, without local fields or spin–orbit coupling. The free electrons' damping isn't calculated, but taken as 0.1 eV. The transitions between bands are smeared by 0.1 eV, and their lifetimes, which would smooth peaks and dips, are left out.", "A reflectance is a flat surface's at normal incidence, and the colour is that of its mirror reflection in daylight. They and ε are means over polarisations. The film is free-standing and has that mean ε, and the sunlight is AM1.5G. The sphere is far smaller than the wavelength, and a value for a range is a mean over photon energy.", "r²SCAN misplaces the f levels of La, so the transitions from or to them are unreliable.", "The lowest plasmon is taken as the first energy at which ε₁ rises through zero with an ε₂ under 2, or under 5 if that zero is sharp. The strongest peak of energy loss can lie far higher. Over 8 eV ε₁ often grazes zero, so the plasmon can be many eV wide, and another zero could have counted. Its energy hasn't been tested against measurement."], "structure": {"cell": {"a": 5.768, "b": 3.3, "c": 8.555, "beta": 103.67}, "sites": [["La", "2e", 0.145, 0.25, 0.1907], ["Hf", "2e", 0.732, 0.25, 0.451], ["Ta", "2e", 0.3784, 0.25, 0.8601], ["N", "2e", 0.0675, 0.25, 0.6518], ["N", "2e", 0.5317, 0.25, 0.6478], ["N", "2e", 0.7332, 0.25, 0.0143]], "relaxed_in": "r²SCAN", "starting_structure": "a calculated one from the Alexandria database"}, "values": {"unscreened_plasma_energy_of_free_electrons_eV": 2.75, "least_unscreened_plasma_energy_over_polarisations_eV": 2.06, "polarisation_of_plasmon_and_onset": "in the direction in which the crystal conducts best", "lowest_plasmon_eV": 14.07, "interband_onset_eV": null, "reflectance_percent": {"450 nm": 34, "550 nm": 35, "633 nm": 36, "650 nm": 37}, "permittivity_at_633_nm": {"ε1": 4.1, "ε2": 9.5}, "interband_ε2": {"0.5 eV": 30, "0.75 eV": 24, "1 eV": 14, "1.25 eV": 13, "1.5 eV": 14, "2 eV": 9.1, "3 eV": 9.2, "5 eV": 5.9}, "colour_CIELAB": {"L*": 65, "a*": 1, "b*": 0, "C*": 1}, "sunlight_absorbed_by_an_opaque_piece_percent": 59, "daylight_through_a_10_nm_film_percent": 43, "width_of_hyperbolic_range_eV": 0.0, "absorption_of_a_small_sphere_in_water_um2_per_um3": {"400 to 700 nm": 14, "700 to 1350 nm": 8.0}, "mean_interband_ε2_from_800_to_2500_nm": 18}, "ground_state": {"method": "r²SCAN", "program": "dft", "energy_above_hull_meV_per_atom": 63, "magnetic_order": "none"}, "notes_on_the_results": {"notes": ["The free electrons' plasma energy is 2.75 eV (3.5 along b, 2.5 at 35° from c and 2.1 at 48° from a). The plasmon is given for light polarised in the direction in which the crystal conducts best. That polarisation's ε₁ first rises through zero at 1.13 eV, but with an ε₂ of 12 that is too damped to count as a plasmon. The lowest zero that is sharp, or has little loss, is the plasmon at 14.07 eV.", "For light polarised in the direction in which the crystal conducts best, the ε₂ of the transitions between bands is already over 1 at 0.3 eV, the lowest energy that is looked at, so no onset is given. A clear window, in which it stays under 1 just above the plasmon, is looked for only where the plasmon lies under 5 eV.", "At 633 nm, by axis, ε is 1.7 + 9.8i at 30° from a, 4.9 + 12i at 16° from c and 5.7 + 7.0i along b. Depending on the polarisation, the reflectance runs from 30 to 40%, a contrast of 11 points by the unrounded values.", "The absorption of a small sphere of it in water has no strong, clear peak between 0.5 and 5 eV, but rises to 31 μm² per μm³ by 5 eV. The sphere's plasmon needs ε₁ near −3.5 and a small ε₂.", "From 0.41 eV to 1.13 eV, ε₁ is negative for one polarisation and positive for another. But to count as hyperbolic it has to be larger in size than ε₂ in both, and no such range is 0.05 eV wide. Within that stretch it comes nearest at 0.55 eV, where ε is −18 + 34i along b and 14 + 27i nearly perpendicular to the ab plane."]}, "run_times": {"this_property": ["r²SCAN single point with independent-particle optics (12 atoms, 396 k-points, 198-point k-mesh for the optics, 160 bands, k·p interpolation between the k-points): 51 s on 16 vCPUs (AMD EPYC)."]}}